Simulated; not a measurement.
{"formula": "Ca3InP3", "space_group": "Pnma", "property": "point defect", "of": {"defect": "Ca on In's site"}, "method": {"name": "HSE06 supercell at one k-point, with the atoms held where r²SCAN left them after a search in PBEsol, and corrected for its size", "program": "VASP 6.6.1, with our DFT code for the band gap and the permittivities, and pydefect 0.10.1 for the correction", "known_error": "This sort of defect wasn't checked systematically, but donors' levels deeper than 0.1 eV were 0.3 eV from measured ones on average, and anion vacancies' 0.5 eV; it binds localised holes less deeply than our study in r²SCAN, by up to 2 eV in the widest gaps."}, "notes": ["Charges from +1 to −1 were calculated, in a supercell of 84 atoms whose images lie 12.1 Å apart. There, at one mean-value k-point, away from Γ, VASP relaxed eight defect structures with PBEsol, and then, with r²SCAN, the best at each charge that the defect held. A relaxation stops, often at its first step in the second functional, once it is predicted to gain under 4 meV more in the first or 8 meV in the second, and that gain is counted. One that runs out of steps may have up to 50 meV left. The size correction (after Kumagai and Oba) uses a static permittivity of 16 to 22 by axis.", "Only the nearest neighbours are listed, so longer bonds may be left out.", "A shallow level's depth isn't the hybrid's own, since the model takes its mass and permittivity from the study in r²SCAN.", "The remaining notes are on the crystal's structure and ground state.", "The gap in r²SCAN is typically 20 to 30% too narrow, by our tests."], "structure": {"cell": {"a": 12.064, "b": 4.145, "c": 13.512}, "sites": [["Ca", "4c", 0.0665, 0.25, 0.1016], ["Ca", "4c", 0.2698, 0.25, 0.2896], ["Ca", "4c", 0.3471, 0.25, 0.0053], ["In", "4c", 0.0508, 0.25, 0.7], ["P", "4c", 0.0511, 0.25, 0.367], ["P", "4c", 0.1028, 0.25, 0.8865], ["P", "4c", 0.2526, 0.25, 0.6287]], "relaxed_in": "r²SCAN", "starting_structure": "a calculated one from the Materials Project"}, "values": {"host_band_gap_eV": 1.68, "stable_charges": [0, -1], "further_charges_may_be_stable": true, "transition_levels": [{"charges": "0/-1", "above_valence_band_eV": 0.02, "below_conduction_band_eV": 1.66, "kind": "shallow acceptor"}]}, "ground_state": {"method": "r²SCAN", "program": "our DFT code", "energy_above_hull_meV_per_atom": 0, "magnetic_order": "none"}, "notes_on_the_results": {"notes": ["VASP then ran HSE06 on two of the defect's structures and on the perfect cell, with the atoms held. Those are the states that were stable in r²SCAN or might become so, and the hybrid hasn't tested any other charge. The valence-band top is the perfect cell's highest level, moved by r²SCAN's step from its k-point to the true top, and the gap of 1.7 eV is HSE06's by our DFT code.", "As the Fermi level rises through the gap, the defect's charge goes from 0 to −1. (0/−1) is shallow: no deeper state of its hole was found, and a hydrogen-like model with a calculated band mass of 0.44 free-electron masses binds it by roughly 0.019 eV. No positive state was found to be stable in the gap (but no starting structure put a second hole into the first one's distortion).", "Counting from the valence-band top, the study from r²SCAN's energies, in the same gap, has (0/−1) at 0.08 eV. That study's energy at a charge of 0 isn't plain r²SCAN's, whose self-interaction tends to spread a carrier. The trapped hole's energy is taken from its orbital, as calculated in the same structure without that carrier.", "At a charge of −1, it has 4 P at 2.72 to 2.88 Å, where In had 4 P at 2.57 to 2.62 Å, and lies 0.3 Å off the site."]}, "run_times": {"this_property": ["Our DFT code, r²SCAN single point (28 atoms, 20 k-points): 23 s on 4 vCPUs (Intel Xeon 6975P-C).", "Our DFT code, HSE06 single point with band energies (28 atoms, 12 k-points, bands at 1 k-point): 2.0 min on 32 vCPUs (Intel Xeon).", "Our DFT code, r²SCAN single point with band energies (28 atoms, 32 k-points, bands at 4 k-points): 13 s on 16 vCPUs (Intel Xeon).", "Our DFT code, r²SCAN DFPT Γ-point phonons, permittivity and Born charges with their ground state (28 atoms, 40 k-points, 176-point k-mesh for the density and further k-points of its own for the field's response): 7.5 min on 16 vCPUs (AMD EPYC).", "pydefect, finite-size charge corrections, 14 runs: 2 to 5 s each on 4 vCPUs (AMD EPYC), summing to 36 s.", "Its runs, timed or not, include those on the perfect crystal, and the semilocal search for the defect's structures."]}}